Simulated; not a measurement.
{"formula": "ZrRe2", "space_group": "P6_3/mmc", "property": "plasma frequency and Fermi velocity", "method": {"name": "r²SCAN", "program": "The DFT code and BoltzTraP2 26.3.1", "known_error": "In our tests on 28 metals, its plasma frequencies missed the measured ones by 13% in the median and were mostly too high, most of all in the magnets Fe and FeSn, at 1.7 and 2.6 times the measured."}, "notes": ["BoltzTraP2 interpolated the bands from 520 irreducible k-points. The sums over the Fermi surface are at 300 K, without spin–orbit coupling. The plasma frequency is Drude's, unscreened. All electrons are taken to have one mean free path λ, which isn't calculated. Correlations that make electrons heavier are left out."], "values": {"plasma_frequency_eV": 4.14, "rms_fermi_velocity_1e5_m_per_s": 3.94, "resistivity_times_mean_free_path_1e-16_ohm_m2": 11.8, "lowest_plasma_frequency_eV": 4.06, "highest_plasma_frequency_eV": 4.3, "resistivity_times_mean_free_path_along_best_axis_1e-16_ohm_m2": 11.0, "resistivity_times_mean_free_path_along_worst_axis_1e-16_ohm_m2": 12.1}, "structure": {"cell": {"a": 5.274, "c": 8.651}, "sites": [["Zr", "4f", "1/3", "2/3", 0.0621], ["Re", "2a", 0, 0, 0], ["Re", "6h", 0.8286, 0.6572, 0.25]], "relaxed_in": "r²SCAN", "starting_structure": "a calculated one from the Materials Project"}, "ground_state": {"method": "r²SCAN", "program": "dft", "energy_above_hull_meV_per_atom": 0, "magnetic_order": "none"}, "notes_on_the_results": {"notes": ["The plasma frequency is 4.06 eV in the ab plane and 4.30 along c, with a root mean square of 4.14. On their own k-mesh, these sums have 0.73 states per eV and atom at the Fermi level.", "The resistivity times λ is 12.1 × 10⁻¹⁶ Ω m² in the ab plane and 11.0 along c, with a harmonic mean of 11.8."]}, "run_times": {"this_property": ["r²SCAN single point with band energies (12 atoms, 320 k-points, bands at 48 k-points): 21 s on 4 vCPUs (AMD EPYC).", "r²SCAN single point with band energies, 6 runs (12 atoms, 320 k-points): from 11 s (bands at 105 k-points) to 28 s (bands at 520 k-points) on 16 vCPUs (AMD EPYC), summing to 1.9 min.", "BoltzTraP2, band interpolation and Boltzmann transport, 4 runs (12 atoms, 10 bands): from 4 s (48 irreducible k-points) to 8 s (520 irreducible k-points) on 4 vCPUs (AMD EPYC), summing to 22 s.", "Together these used 33 vCPU-minutes."]}}